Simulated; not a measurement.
{"title": "HCl breaking the Si–S back bond of (*O)₂(*S)SiF, on α-cristobalite SiO₂(101) with 4.9 single silanols per nm²", "sort": "cleavage of a back bond", "process": "chemical etching, by neutral molecules or atoms in a vacuum, with no ions, light or solvent", "equation": "(*O)₂(*S)SiF + HCl(g) → (*O)₂SiClF + *SH", "notation": "A star marks an atom that is bound to the rest of the solid, a dot a dangling bond, and (g) one molecule or atom in the gas.", "surface": "α-cristobalite SiO₂(101) with 4.9 single silanols per nm². S took the place of one of the O atoms that bind the reacting atom to the solid. On the reacting Si atom, F took the place of OH.", "molecules": ["HCl, hydrogen chloride"], "series": [{"series": "A molecule breaks one of a surface atom's bonds (the proton's relay: none; the surface: α-cristobalite SiO₂(101) with 4.9 single silanols per nm²; the site: 1; the bond: to *S (a back bond); the atom's end groups: F; the atom's bonds to the solid: 3; the atom's replaced neighbours: 1 S)", "what_changes": "the etchant", "here": "HCl"}, {"series": "A molecule breaks one of a surface atom's bonds (the etchant: HCl; the proton's relay: none; the surface: α-cristobalite SiO₂(101) with 4.9 single silanols per nm²; the site: 1; the atom's end groups: F; the atom's bonds to the solid: 3; the atom's replaced neighbours: 1 S; the kind of bond: one to the solid)", "what_changes": "the bond", "here": "to *S (a back bond)"}, {"series": "A molecule breaks one of a surface atom's bonds (the etchant: HCl; the proton's relay: none; the surface: α-cristobalite SiO₂(101) with 4.9 single silanols per nm²; the site: 1; the atom's end groups: F; the atom's bonds to the solid: 3; the kind of bond: one to the solid)", "what_changes": "the atom's replaced neighbours, and where an atom has unlike bonds the one that breaks", "here": "1 S, bond to *S (a back bond)"}], "method": {"slab": "The slab was cut from the bulk crystal, with two sheets of tetrahedra. Its lowest layers are held at the bulk's places, and their cut bonds are capped with H. Its top was annealed with the learned potential PET-MAD-S 1.6, and r²SCAN+rVV10 then chose among several forms. For this record DFT relaxed all but the 40 held atoms of the slab's 111 (Si₃₂H₁₅SO₆₂F), in a periodic cell of 12.86 by 12.86 Å at 99° (1.63 nm²) that is 22.5 Å high. The cell's sides and the held atoms' places were set beforehand, with our DFT code, another plane-wave PAW code.", "dft": "Plane-wave PAW DFT in VASP 6.6.1, with a cutoff of 500 eV, the Γ point alone, Gaussian smearing of 0.01 eV and a dipole correction. Each gas is one molecule in a box, at the same cutoff. The PAW datasets are VASP's Cl_h, F_GW_new, H_GW, O_GW_new, S_h and Si, whose projectors are applied in real space on slabs. Structures were converged on r²SCAN+rVV10's own forces, to 0.03 eV/Å unless a doubt says otherwise, by our optimiser, in which a learned potential only chooses the next point. A few later relaxations took BFGS steps instead. Each energy is then a single point from a fresh start, with its total moment held at a whole number. Where a closed shell on a slab had orbitals that polarise easily, or a narrow gap, a start with opposed moments was tried too, and a triplet if that won, if the gap was narrow or, in r²SCAN+rVV10, if one atom had filled and empty levels close together. A molecule with a small gap was tried at other total moments. Other methods began from r²SCAN+rVV10's moments, and on a slab kept an open shell's total. The lowest state is given, and that search can miss a lower one. The values in HSE06-D3(BJ), rev-vdW-DF2 and RPBE are such single points on r²SCAN+rVV10's structures, and not those methods' own minima or saddles. RPBE has no dispersion term, so can put a state that dispersion binds, as it does a large adsorbed molecule, far too high. Short launches in RPBE start each run, seed its spins, and print the charges of r²SCAN+rVV10's orbitals, which they then hold still. Their energies and forces, of which VASP can warn, aren't used. HSE06's exact exchange is on VASP's coarser grid (PRECFOCK = Fast), which by an estimate puts about 1% of such cases off by 0.02 to 0.05 eV, or over 10% of a small value.", "search": "Paths were searched with the potential PET-MAD (PET-MAD-S 1.6, learned from r²SCAN without spin), with D3(BJ) added. From 1 choice of reacting atoms it relaxed 152 poses with the bonds half made, tried to climb from 2 of them to saddles, and drove the bonds from 16 other starts, and found 18 paths, repeats included. 2 of the lowest paths were then tried in DFT. The record gives one that runs downhill from the gas if there is one, and otherwise the lowest, preferring those without side reactions. Each saddle has a negative curvature in DFT, and was followed down on both sides. A lower path, or another reaction altogether, may exist. Any barrier between the gas and the path's start wasn't searched for in DFT. Beside those counts, a second search from 21 new starts, with another learned potential, offered DFT one further path. The lowest product was also sought by a second search, from new starts. Adsorbed forms were then sought again, by 266 relaxations on PET-MAD, this time also keeping those in which a proton passes to a base. DFT relaxed 2 of the new forms, which gave the adsorbed complex. That further search for adsorbed forms also began on O atoms within 5.8 Å of the reacting atom, as it did in only a few like steps.", "clusters": "A value “on a cluster” is the slab's in HSE06-D3(BJ), plus the named method's less HSE06-D3(BJ)'s on H6ClFO2SSi2, which is cut from each structure around the reacting atoms, with H on its 5 cut bonds. A gas is its own cluster. Those runs are PySCF's, all-electron and scalar-relativistic (X2C), with density fitting and no counterpoise correction. The functionals are in x2c-TZVPPall with added diffuse functions, and the VV10 and rVV10 terms are evaluated on densities that were converged without them. CCSD(T) is on restricted Hartree–Fock orbitals in x2c-TZVPPall, with a frozen core, and without the empty natural orbitals that MP2 and HSE06 hardly fill. MP2 adds those orbitals and the step to x2c-QZVPPall with diffuse functions, without extrapolating. Whatever the cluster leaves out, such as most of a molecule's binding by dispersion, stays the hybrid's. As a test of the cut, the change from r²SCAN+rVV10 to HSE06-D3(BJ) in the reaction energy differs by 0.03 eV between cluster and slab, or 5% of that value. In six steps of deposition, ωB97M-V's values on a cluster lay a mean 0.07 eV (6%) from its values on the whole slab in our DFT code, mostly binding more, and 0.19 eV (25%) for one adsorption.", "zero_point_terms": "They are harmonic, from the vibrations of 8 atoms at and around the reacting bonds, with all the others held. DFT's are from central differences of 0.03 Å, which soften the turning of an X–H, so that a free H₂'s or HF's reads up to about 200i cm⁻¹. "}, "known_errors": ["Where 17 saddles from the same search were set against experiments, mostly for small molecules on silicon and metals, r²SCAN+rVV10's energy from the gas was off by 0.38 eV on average (70% of their mean size), and too low in 16. Against seven measured activation energies of eliminations from silanes, halodisilanes and germanes in the gas, r²SCAN+rVV10 with zero-point terms was off by 0.18 eV on average (8%), and missed our mark on the changes between like reactions (0.28 eV off, or about 100% of their mean size). On those molecules ωB97M-V (7%) and CCSD(T) (5%) met our marks. The highest step of one atom's removal didn't predict the measured activation energies of eight whole etches of Si and SiO₂, and missed our mark. Three of those, all by halogens or their atoms, had a stage for which no path to a stable product was found, and the other five were off by 0.8 eV on average (about 80%). These checks, and any counts of repeated searches, are from calculations in our DFT code, another code. The quickest 26 of 28 steps that were searched afresh in both codes had the same sort of outcome, though in one a search found only a part of the path. Their r²SCAN+rVV10 barriers and other energies differed by a mean 0.018 eV (under 2%), and by at most 0.05 eV but for two reaction energies (0.13 and 0.28 eV), whose searches probably found different products. The other 2 weren't compared.", "In a random 44 steps with a whole barrier, a harder search from another seed moved that by a mean 0.04 eV (3%), and lowered no highest saddle by over 0.05 eV, but in two it found only a barrier 0.3 or 0.5 eV (5 or 48%) higher. Of eight with a partial or stray path, it lowered one by 1.05 eV (75% of those barriers' mean). Of 11 with no barrier, it gave a saddle in one. ", "Energies are electronic ones, extrapolated to no smearing, with no zero-point, thermal or entropy terms and no spin–orbit coupling. They hold for this slab and coverage, and the slab's size wasn't varied for this case.", "A lower adsorbed form may still lie nearby. "], "reacting_bonds": {"mechanism_searched": "The reacting Si atom gains Cl, and the S atom from which it parts gains H.", "site_and_mechanism": "directly", "bonds_to_form": ["Si81–Cl112", "S85–H113"], "bonds_to_break": ["Cl112–H113", "Si81–S85"]}, "outcome": "One saddle was found on the path.", "values": [{"quantity": "barrier", "definition": "The energy of the saddle less that of the adsorbed complex. The path itself starts 0.18 eV above the latter, and no barrier between those two was calculated.", "eV": {"r²SCAN+rVV10": 1.43, "CCSD(T) on a cluster": null, "HSE06-D3(BJ)": 1.48, "rev-vdW-DF2": 1.37, "RPBE": 1.48, "ωB97M-V on a cluster": null}, "agreement": "The slab's 3 methods with dispersion span 0.11 eV, or 8% of r²SCAN+rVV10's value.", "zero_point_term_to_add_eV": {"r²SCAN+rVV10": -0.02}}, {"quantity": "saddle's energy from the gas", "definition": "The energy of the saddle less that of the reactants apart. It's negative where the saddle lies below the gas's level.", "eV": {"r²SCAN+rVV10": 0.94, "CCSD(T) on a cluster": 1.21, "HSE06-D3(BJ)": 1.0, "rev-vdW-DF2": 0.91, "RPBE": 1.34, "ωB97M-V on a cluster": 1.1}, "agreement": "The slab's 3 methods with dispersion agree on the sign, and span 0.09 eV, or 10% of r²SCAN+rVV10's value. RPBE, without dispersion, has the same sign as r²SCAN+rVV10.", "zero_point_term_to_add_eV": {"r²SCAN+rVV10": 0.03}}, {"quantity": "reverse barrier", "definition": "The energy of the saddle less that of the path's end.", "eV": {"r²SCAN+rVV10": 0.36, "CCSD(T) on a cluster": 0.54, "HSE06-D3(BJ)": 0.36, "rev-vdW-DF2": 0.18, "RPBE": -0.12, "ωB97M-V on a cluster": 0.49}, "agreement": "The slab's 3 methods with dispersion span 0.18 eV, or 50% of r²SCAN+rVV10's value. RPBE, without dispersion, has the opposite sign to r²SCAN+rVV10.", "zero_point_term_to_add_eV": {"r²SCAN+rVV10": -0.05}}, {"quantity": "largest rise", "definition": "Each method's own largest rise from one state to a later one, between the reactants and the products, among the states that it calculated. In r²SCAN+rVV10 it's from the adsorbed complex to the saddle.", "eV": {"r²SCAN+rVV10": 1.43, "CCSD(T) on a cluster": null, "HSE06-D3(BJ)": 1.48, "rev-vdW-DF2": 1.37, "RPBE": 1.6, "ωB97M-V on a cluster": null}, "agreement": "The slab's 3 methods with dispersion span 0.11 eV, or 8% of r²SCAN+rVV10's value.", "zero_point_term_to_add_eV": {"r²SCAN+rVV10": -0.02}}, {"quantity": "adsorption energy", "definition": "The energy of the adsorbed complex less that of the reactants apart. It's negative where the gas binds, before it reacts. Only places near the reacting sites were searched.", "eV": {"r²SCAN+rVV10": -0.49, "CCSD(T) on a cluster": null, "HSE06-D3(BJ)": -0.48, "rev-vdW-DF2": -0.45, "RPBE": -0.14, "ωB97M-V on a cluster": null}, "agreement": "The slab's 3 methods with dispersion agree on the sign, and span 0.04 eV, or 8% of r²SCAN+rVV10's value. RPBE, without dispersion, has the same sign as r²SCAN+rVV10.", "zero_point_term_to_add_eV": {"r²SCAN+rVV10": 0.05}}, {"quantity": "reaction energy", "definition": "The energy of the path's end less that of the reactants apart. It's negative where the step releases energy. The product is the minimum in which this path ends, and may not be the lowest.", "eV": {"r²SCAN+rVV10": 0.58, "CCSD(T) on a cluster": 0.67, "HSE06-D3(BJ)": 0.64, "rev-vdW-DF2": 0.73, "RPBE": 1.46, "ωB97M-V on a cluster": 0.61}, "agreement": "The slab's 3 methods with dispersion agree on the sign, and span 0.15 eV, or 26% of r²SCAN+rVV10's value. RPBE, without dispersion, has the same sign as r²SCAN+rVV10.", "zero_point_term_to_add_eV": {"r²SCAN+rVV10": 0.08}}, {"quantity": "reaction energy to the lowest product found", "definition": "The same equation's energy, to the lowest product found, which was built from another halogen's product of this step, and relaxed by DFT. No path to that product was calculated. This case's series take this value. Its route or site: directly. In it Si81 is bonded to F111, O57, O78 and Cl112; S85 is bonded to H113 and Si61; Cl112 is bonded to Si81; H113 is bonded to S85.", "eV": {"r²SCAN+rVV10": 0.51, "HSE06-D3(BJ)": 0.56, "rev-vdW-DF2": 0.63, "RPBE": 1.28}, "agreement": "The slab's 3 methods with dispersion agree on the sign, and span 0.12 eV, or 24% of r²SCAN+rVV10's value. RPBE, without dispersion, has the same sign as r²SCAN+rVV10."}], "rate_constants": {"about": "log₁₀ of rates in s⁻¹ over one saddle at one site, by harmonic transition-state theory. Each takes its method's energies, and r²SCAN+rVV10's quantum vibrations of the atoms that the zero-point terms cover, with those under 50 cm⁻¹ raised to that. The spread is that of the methods with dispersion. It isn't the whole error, since tunnelling, other paths, anharmonic motion and the other atoms' entropy are left out. None is given where a barrier is too low for the theory, or from a molecule that the method binds by under 3kT. They haven't been checked against measurements, and aren't rates of growth or etching.", "tables": [{"of": "From the gas over the saddle. It's for a free site and an ideal gas at 1 Torr, and holds while adsorbed molecules mostly desorb again. None is given where they would mostly fill the site.", "rates": [{"celsius": 25, "log10_per_second": {"r²SCAN+rVV10": -13.8, "CCSD(T) on a cluster": -18.4, "HSE06-D3(BJ)": -14.8, "rev-vdW-DF2": -13.3, "RPBE": -20.5, "ωB97M-V on a cluster": -16.4}, "spread_in_decades": 5.1}, {"celsius": 250, "log10_per_second": {"r²SCAN+rVV10": -6.7, "CCSD(T) on a cluster": -9.3, "HSE06-D3(BJ)": -7.3, "rev-vdW-DF2": -6.5, "RPBE": -10.6, "ωB97M-V on a cluster": -8.2}, "spread_in_decades": 2.8}, {"celsius": 600, "log10_per_second": {"r²SCAN+rVV10": -2.9, "CCSD(T) on a cluster": -4.4, "HSE06-D3(BJ)": -3.2, "rev-vdW-DF2": -2.7, "RPBE": -5.2, "ωB97M-V on a cluster": -3.8}, "spread_in_decades": 1.7}]}, {"of": "From the adsorbed complex over the saddle. The molecule can desorb instead, so this doesn't rank gases by how readily they react.", "rates": [{"celsius": 25, "log10_per_second": {"r²SCAN+rVV10": -11.6, "HSE06-D3(BJ)": -12.4, "rev-vdW-DF2": -10.6, "RPBE": -12.5}, "spread_in_decades": 1.8}, {"celsius": 250, "log10_per_second": {"r²SCAN+rVV10": -1.3, "HSE06-D3(BJ)": -1.8, "rev-vdW-DF2": -0.8, "RPBE": null}, "spread_in_decades": 1.0}, {"celsius": 600, "log10_per_second": {"r²SCAN+rVV10": 4.1, "HSE06-D3(BJ)": 3.8, "rev-vdW-DF2": 4.4, "RPBE": null}, "spread_in_decades": 0.6}]}, {"of": "Backwards from the path's end over the saddle.", "rates": [{"celsius": 25, "log10_per_second": {"r²SCAN+rVV10": 7.4, "CCSD(T) on a cluster": 4.3, "HSE06-D3(BJ)": 7.2, "rev-vdW-DF2": 10.3, "RPBE": null, "ωB97M-V on a cluster": 5.2}, "spread_in_decades": 6.0}, {"celsius": 250, "log10_per_second": {"r²SCAN+rVV10": 9.7, "CCSD(T) on a cluster": 8.0, "HSE06-D3(BJ)": 9.7, "rev-vdW-DF2": 11.4, "RPBE": null, "ωB97M-V on a cluster": 8.5}, "spread_in_decades": 3.4}, {"celsius": 600, "log10_per_second": {"r²SCAN+rVV10": 11.0, "CCSD(T) on a cluster": 10.0, "HSE06-D3(BJ)": 11.0, "rev-vdW-DF2": 12.0, "RPBE": null, "ωB97M-V on a cluster": 10.3}, "spread_in_decades": 2.0}]}]}, "notes": ["CCSD(T) on a cluster gave no energy for the adsorbed complex. That calculation wasn't run.", "ωB97M-V on a cluster gave no energy for the adsorbed complex. That calculation wasn't run."], "states": {"about": "All of these are r²SCAN+rVV10's, unless a key names another method. An atom's number is its place in the cell, and a bonded neighbour is any atom within about 1.3 times the sum of the covalent radii, which at a saddle can be a mere contact. Energies count from the surface before the step, with any arriving gas far away. An imaginary wavenumber is from DFT's curvature along a direction that the optimiser's model gave, so its size is roughly a lower limit. Stiff vibrations are the harmonic ones above 1300 cm⁻¹, of the atoms around the reacting bonds alone. A slab's gap and edges are those of the whole thin slab at its k-points, surface states and underside included, so they aren't the material's own. Where a molecule has no bound empty level, its LUMO is a state of its box. The dipole is the whole cell's, and is positive where its positive end is on top. Bader's charges are from VASP's smooth valence density, in basins that critic2 found, and in tests lay up to 0.23 e from those of our DFT code (about 6% of Si's, and 10% of H's). ", "in_order": [{"state": "the surface before the step", "is": "a minimum", "lengths_Å": {"Si81–S85": 2.09}, "bonded_neighbours_Å": {"Si81": "F111 1.59, O78 1.61, O57 1.61, S85 2.09", "S85": "Si81 2.09, Si61 2.13"}, "bader_charges_e": {"Si81": 3.13, "S85": -1.35}, "gap_eV": {"r²SCAN+rVV10": 5.67, "HSE06-D3(BJ)": 6.44}, "band_edges_from_the_vacuum_eV": {"r²SCAN+rVV10": {"highest_filled": -7.26, "lowest_empty": -1.59}, "HSE06-D3(BJ)": {"highest_filled": -7.87, "lowest_empty": -1.43}}, "dipole_e_Å": -0.14, "angles_deg": {"Si81–S85–Si61": 108}}, {"state": "the arriving gas", "is": "a molecule of HCl", "lengths_Å": {"Cl112–H113": 1.28}, "stiff_vibrations_per_cm": [2979], "bonded_neighbours_Å": {"Cl112": "H113 1.28", "H113": "Cl112 1.28"}, "bader_charges_e": {"Cl112": -0.3, "H113": 0.3}, "homo_lumo_gap_eV": {"r²SCAN+rVV10": 7.79, "HSE06-D3(BJ)": 8.3}}, {"state": "the adsorbed complex", "is": "a minimum off the path, the lowest that was found with the gas whole, which may lie at another site", "energy_eV": -0.49, "lengths_Å": {"Cl112–H113": 1.31, "H113–O97": 1.81, "Cl112–H102": 2.34}, "stiff_vibrations_per_cm": [2553], "bonded_neighbours_Å": {"O97": "H101 0.97, Si73 1.64", "H102": "O98 0.97", "Cl112": "H113 1.31", "H113": "Cl112 1.31"}, "bader_charges_e": {"O97": -1.5, "H102": 0.66, "Cl112": -0.4, "H113": 0.4, "sum over the atoms from the gas": 0.0}, "gap_eV": {"r²SCAN+rVV10": 5.64, "HSE06-D3(BJ)": 6.42}, "dipole_e_Å": -0.24}, {"state": "the path's start", "is": "a minimum", "energy_eV": -0.31, "lengths_Å": {"Si81–Cl112": 3.99, "S85–H113": 2.48, "Cl112–H113": 1.3, "Si81–S85": 2.1}, "stiff_vibrations_per_cm": [2730], "bonded_neighbours_Å": {"Si81": "F111 1.59, O78 1.61, O57 1.61, S85 2.10", "S85": "Si81 2.10, Si61 2.14", "Cl112": "H113 1.30", "H113": "Cl112 1.30"}, "bader_charges_e": {"Si81": 3.13, "S85": -1.35, "Cl112": -0.33, "H113": 0.32, "sum over the atoms from the gas": -0.01}, "gap_eV": {"r²SCAN+rVV10": 5.93, "HSE06-D3(BJ)": 6.69}, "dipole_e_Å": -0.17}, {"state": "the saddle", "is": "a saddle", "energy_eV": 0.94, "lengths_Å": {"Si81–Cl112": 2.72, "S85–H113": 1.38, "Cl112–H113": 2.17, "Si81–S85": 2.21}, "angles_deg": {"H113–Cl112–Si81": 63, "S85–Si81–Cl112": 76, "Cl112–H113–S85": 117, "Si81–S85–H113": 89}, "stiff_vibrations_per_cm": [2290], "bonded_neighbours_Å": {"Si81": "F111 1.58, O78 1.59, O57 1.63, S85 2.21, Cl112 2.72", "S85": "H113 1.38, Si81 2.21, Si61 2.23", "Cl112": "Si81 2.72", "H113": "S85 1.38"}, "bader_charges_e": {"Si81": 3.12, "S85": -0.84, "Cl112": -0.72, "H113": 0.18, "sum over the atoms from the gas": -0.54}, "gap_eV": {"r²SCAN+rVV10": 4.49, "HSE06-D3(BJ)": 5.42}, "dipole_e_Å": -0.52}, {"state": "the path's end", "is": "a minimum", "energy_eV": 0.58, "lengths_Å": {"Si81–Cl112": 2.04, "S85–H113": 1.34, "Cl112–H113": 3.62, "Si81–S85": 2.96}, "stiff_vibrations_per_cm": [2653], "bonded_neighbours_Å": {"Si81": "F111 1.59, O57 1.61, O78 1.62, Cl112 2.04", "S85": "H113 1.34, Si61 2.10", "Cl112": "Si81 2.04", "H113": "S85 1.34"}, "bader_charges_e": {"Si81": 3.16, "S85": -0.63, "Cl112": -0.75, "H113": -0.01, "sum over the atoms from the gas": -0.76}, "gap_eV": {"r²SCAN+rVV10": 5.57, "HSE06-D3(BJ)": 6.33}, "dipole_e_Å": -0.1}]}, "structures": {"about": "Positions in Å of the reacting groups and the atoms that hold them, with the vacuum along +z. The minima and saddles are r²SCAN+rVV10's. The slab is periodic in its plane, so two bonded atoms may be printed a cell apart.", "the path's start": "O57 5.25 11.15 11.61; Si61 7.50 14.14 11.82; O78 3.65 13.10 12.39; Si81 4.89 12.16 12.81; S85 6.48 13.34 13.52; F111 4.42 11.33 14.07; Cl112 3.92 14.67 15.76; H113 4.74 14.59 14.75", "the saddle": "O57 5.38 11.27 11.67; Si61 7.55 14.14 11.80; O78 3.67 13.05 12.32; Si81 4.75 12.07 12.94; S85 6.56 13.19 13.56; F111 4.29 10.88 13.88; Cl112 3.95 13.46 15.14; H113 5.74 14.15 14.12", "the path's end": "O57 5.55 11.30 11.77; Si61 7.52 14.37 11.78; O78 3.60 12.91 12.51; Si81 4.53 11.66 12.96; S85 6.42 13.87 13.50; F111 3.61 10.37 12.96; Cl112 4.97 11.59 14.96; H113 5.43 14.74 13.24"}, "run_times": ["relaxations with the learned potential PET-MAD and D3(BJ) (111 atoms): 44 s on 8 vCPUs (Intel Xeon).", "search for the step's paths with the learned potential PET-MAD and D3(BJ) (113 atoms): 1,288 s on 16 vCPUs (AMD EPYC).", "starts for a second search with the learned potential PET-MAD and D3(BJ) (113 atoms): 311 s on 8 vCPUs (AMD EPYC).", "searches for saddles and their ends with a learned potential, and not DFT (113 atoms): 24 s on one shared H100.", "single points on a second search's paths with the learned potential PET-MAD and D3(BJ) (113 atoms): 48 s on 4 vCPUs (AMD EPYC).", "search for the lowest product with the learned potential PET-MAD and D3(BJ) (113 atoms): 398 s on 16 vCPUs (AMD EPYC).", "first guesses at the step's saddles with the learned potential PET-MAD and D3(BJ) (113 atoms): 618 s on 16 vCPUs (AMD EPYC).", "relaxations with a learned potential, and not DFT (113 atoms): 66 s on one shared H100.", "checks of the proposed structures with the learned potential PET-MAD and D3(BJ) (113 atoms): 24 s on 8 vCPUs (AMD EPYC).", "search for adsorbed complexes with the learned potential PET-MAD and D3(BJ), 2 runs (113 atoms): 317 to 479 s each on 16 vCPUs (AMD EPYC, Intel Xeon).", "single points of a molecule or a capped cluster in HSE06-D3(BJ), ωB97M-V, r²SCAN+rVV10, in a triple-zeta basis, in PySCF, 5 runs (2 to 13 atoms): 6 to 101 s each on 8 vCPUs (AMD EPYC, Intel Xeon).", "CCSD(T) of a molecule or a capped cluster in a triple-zeta basis, with MP2 in a quadruple-zeta one, in PySCF, 2 runs (2 to 11 atoms): 8 to 102 s each on 8 vCPUs (AMD EPYC).", "CCSD(T) of a molecule or a capped cluster in a triple-zeta basis, with MP2 in a quadruple-zeta one, in PySCF, 3 runs (13 atoms): 195 to 260 s each on 16 vCPUs (AMD EPYC, Intel Xeon)."]}